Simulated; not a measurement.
{"film": "amorphous InGaZnO₄ of low density (4.75 g/cm³)", "defect": "an oxygen vacancy", "method": "Plane-wave PAW DFT in VASP 6.6.1, with the potentials In_d, Ga_d_GW, Zn, O and H, at 450 eV, in a periodic amorphous cell of about 72 metal atoms, made self-consistent at the one k-point (¼, ¼, ¼). Each run begins with a rough one in PBEsol, which in a charged cell gives a BRMIX warning, as it starts from neutral atoms. Every run is a single point at a structure that r²SCAN relaxed in our DFT code, in a cell that a learned potential had quenched. A defect's structure is a minimum from a search about one site. It needn't be the lowest there, nor its charge the stable one. The cell has one defect for about 100 O, and a uniform background cancels any charge. Its O are matched to the perfect film's by the least movement, which also names any vacant site, and a distance from the defect is from the nearest of that site and its H. r²SCAN and LAK are meta-GGAs, and HSE06 is a screened hybrid. A quadrupole coupling, as NMR sees it, is C_Q = eQV_zz/h, where V_zz is the largest principal value in size of the electric field gradient at the nucleus, with the atoms at rest and no spin. η is that tensor's asymmetry, from 0 to 1, and near 1 the sign of C_Q means little. Q is 2.85783 for ²H, −25.58 for ¹⁷O, 772 for ¹¹⁵In, 107 for ⁷¹Ga and 122 for ⁶⁷Zn, in mb (Pyykkö, Mol. Phys. 116, 1328, 2018), the last good to 8%. The cores are frozen, so their polarisation is left out. The atoms described are any H, any hydroxyl's O, the nearest metal to any H on metal and, where electrons are trapped, the nearby metal or pair of metals whose spheres gain most s electrons in r²SCAN. Beside an H, those must also match the metals that hold the electrons in our DFT code. If that leaves no O or no metal, the most changed one is added, which is that within 4 Å whose 1s level the defect moves most, up or down. In, Ga and Zn count as bonded to O within 2.65, 2.35 and 2.5 Å, and to H within 2.45, 2.2 and 2.25, and H to O within 1.3.", "film's_making": "The film is modelled by 8 cubic, periodic and stoichiometric cells of 168 atoms, with no surface and no hydrogen of their own. A learned potential cooled each from a melt, at 10 K/ps from 1,900 to 700 K, in a swollen box that it then released, which left it less dense, with wider voids. r²SCAN relaxed the cells to zero pressure, though a cube keeps a shear stress of about 1 GPa, and aged them: it put a vacancy (neutral, and +2) or a proton at each O, or a hydride beside each metal atom, relaxed, undid that and relaxed again, and kept any form that was over 0.04 eV lower with no O–O or metal–metal bond. A wider search can still find lower ones. A sputtered or ALD film isn't made so, and its structure may differ.", "known_errors": "Against PySCF's r²SCAN with all electrons in 11 small molecules, the gradients at In, Ga and Zn were on average 10 to 12% too small with the usual potentials, and 2 to 4% with semicore ones, which free the next s and p shells. With either they were about 4% too small at O, and 3% too large at H. In four cells of amorphous InGaZnO₄, semicore potentials raised In's by 10%, Ga's by 9% and Zn's by 4%. No value here is corrected for that. In five defects' cells with the usual potentials, a cutoff of 600 eV or four k-points moved an element's in r²SCAN by under 1% on average. No larger cell was tried, and no second code has repeated a film.", "lab_check": "Against seven measured couplings of Zn, Ga and O in crystalline oxides and hydroxides, r²SCAN's median miss was 20%, which misses our bar of 15%, LAK's 20% and HSE06's 18%. r²SCAN's were 20 to 26% too small at three Ga, 43% at the one Zn, and up to 17% too large at three O. With semicore potentials, which we tried afterwards, its median miss was 18%. We found none at In or H, or in a film.", "series": "Quadrupole couplings: oxygen vacancies in amorphous InGaZnO₄ of low density (4.75 g/cm³)", "cell": {"name": "cell 8, site 152", "atoms_with_no_defect": "In24 Ga24 Zn24 O96", "side_Å": 13.98, "film's_density_g/cm³": 4.75}, "charge": "+2", "metals_about_the_vacant_site_in_the_perfect_film": "In2Zn", "atoms_within_4_Å_of_the_defect_or_described_below,_by_their_numbers_in_this_cell,_xyz_in_Å": "the vacant site: 0.00 0.00 0.00; O 86: -2.00 0.56 1.17; In 21: -1.69 1.81 -0.49; Zn 52: -0.91 -0.16 2.39; In 11: 2.53 0.20 -0.85; O 123: 1.43 0.07 -2.52; O 101: 2.42 1.55 0.71; O 73: -1.17 1.33 -2.46; O 76: -0.23 3.14 0.32; Ga 37: -0.42 -0.35 -3.21; Ga 26: -3.49 -0.44 0.65; O 82: 0.44 -0.06 3.60; O 117: -3.49 0.46 -0.90; O 136: -0.52 -2.30 -2.89; O 155: -3.00 -2.18 1.03; In 12: 1.45 3.28 1.55", "about_this_form": ["This form is a minimum in r²SCAN, but not in HSE06. Relaxing it in HSE06 in our DFT code led to another structure, with a move of 0.6 Å and a formation energy about 0.1 eV lower. All values here, HSE06's included, are at r²SCAN's structure.", "The film doesn't go back once this defect is undone, so its changes include a lasting rearrangement."], "nuclei": [{"nucleus": "¹⁷O of atom 136", "is": "the most changed O within 4 Å", "neighbours_(and_how_many_O_each_metal_has)": "Zn at 1.86 Å (3 O), Ga at 1.93 Å (4 O), Ga at 1.98 Å (5 O)", "from_the_defect_Å": 3.73, "in_the_perfect_film": "Zn at 1.83 Å (3 O), Ga at 1.85 Å (4 O), Ga at 2.15 Å (5 O)", "moved_from_there_Å": 1.71, "in_the_perfect_film_in_r²SCAN": {"C_Q_MHz": -3.44, "η": 0.93}, "C_Q_MHz": {"r²SCAN": 4.67, "LAK": 4.44, "HSE06": 4.7}, "η": {"r²SCAN": 0.29, "LAK": 0.3, "HSE06": 0.29}}, {"nucleus": "¹¹⁵In of atom 11", "is": "the most changed metal within 4 Å", "neighbours": "O at 2.00, 2.04, 2.06 and 2.32 Å; nearest metal Zn at 2.96 Å", "from_the_defect_Å": 2.68, "in_the_perfect_film": "O at 2.06, 2.08, 2.08 and 2.09 Å; nearest metal Ga at 3.28 Å", "moved_from_there_Å": 0.65, "in_the_perfect_film_in_r²SCAN": {"C_Q_MHz": 314, "η": 0.44}, "C_Q_MHz": {"r²SCAN": 467, "LAK": 459, "HSE06": 495}, "η": {"r²SCAN": 0.67, "LAK": 0.67, "HSE06": 0.69}}], "other_atoms_within_4_Å": {"columns": "the atom (and its neighbours), its distance from the defect in Å, C_Q in MHz in the perfect film in r²SCAN, the same here in r²SCAN, LAK and HSE06, and η here in r²SCAN", "rows": ["O 86 (InGaZn, was InGaZn2) 2.38 -2.19 4.13 3.70 4.34 0.19", "In 21 (5 O, was 6 O) 2.52 176 -125 -124 -132 0.71", "Zn 52 (3 O) 2.56 50.3 -52.2 -51.6 -55.5 0.80", "O 123 (In2Ga) 2.89 5.73 6.96 6.44 7.22 0.60", "O 101 (In2Ga) 2.96 4.32 5.07 4.62 5.30 0.36", "O 73 (In2GaZn) 3.03 -1.84 3.32 3.11 -3.48 0.96", "O 76 (In2Ga) 3.16 4.83 5.35 4.82 5.62 0.22", "Ga 37 (5 O, was 4 O) 3.26 -17.8 -10.3 -10.2 -10.6 0.62", "Ga 26 (4 O) 3.58 -16.9 -22.4 -22.5 -23.3 0.43", "O 82 (GaZn2) 3.63 4.78 3.71 3.56 3.72 0.53", "O 117 (In2Ga) 3.63 -5.33 -5.81 -5.43 -6.07 0.51", "O 155 (In2Ga) 3.85 4.07 4.14 3.89 4.25 0.54", "In 12 (5 O) 3.90 127 124 -121 -131 0.99"]}, "run_times": ["r²SCAN ground state, with core levels and field gradients, in VASP, 2 runs (167 to 168 atoms): 868 to 1,202 s each on 16 vCPUs (AMD EPYC).", "LAK ground state, with core levels and field gradients, in VASP (167 atoms): 746 s on 16 vCPUs (AMD EPYC).", "HSE06 ground state, with core levels and field gradients, in VASP (167 atoms): 3,268 s on 16 vCPUs (AMD EPYC)."]}